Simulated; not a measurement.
{"formula": "Ge", "space_group": "Fd-3m", "property": "sound speeds, the Debye temperature, and rough estimates of the thermal conductivity", "method": {"name": "Christoffel's equation for sound, starting from the crystal as relaxed in revTPSS", "program": "VASP 6.6.1", "run_in": "revTPSS", "by_quantity": ["Debye temperature, longitudinal speed of sound, transverse speed of sound: revTPSS, from the elastic constants"], "in_general": "The elastic constants, from strained cells in the ground state's own method, give the speeds and the Debye temperature. Cahill's model gives the conductivity of a glass, and Slack's formula a rough one for the crystal, with no scattering calculated and the anharmonicity guessed from Poisson's ratio. In our test on 51 measured crystals, with r²SCAN's elastic constants, Slack's was typically off by a factor of 2.6, either way. The ground state's own program gives the stresses. Our own scripts fit the elastic constants to them, and apply the published formulas."}, "structure": {"origin_choice": 2, "cell": {"a": 5.677}, "sites": [["Ge", "8a", 0.125, 0.125, 0.125]], "relaxed_in": "revTPSS", "starting_structure": "a measured one from the Crystallography Open Database"}, "values": {"longitudinal_sound_speed_of_a_polycrystal_in_km/s": 5.02, "shear_sound_speed_of_a_polycrystal_in_km/s": 3.05, "Debye_mean_of_the_sound_speeds_in_km/s": 3.35, "highest_sound_speed_in_any_direction_in_km/s": 5.3, "lowest_sound_speed_in_any_direction_in_km/s": 2.61, "acoustic_impedance_of_a_polycrystal_in_MRayl": 26.5, "Debye_temperature_from_the_elastic_constants_in_K": 351, "least_lattice_thermal_conductivity_at_300_K_by_Cahill's_model_in_W/(m_K)": 0.71, "lattice_thermal_conductivity_at_300_K_by_Slack's_formula_in_W/(m_K)": 35.4}, "notes_on_the_results": {"notes": ["Sound, from the elastic constants by VASP's revTPSS: in a polycrystal 5.02 km/s lengthwise and 3.05 in shear, from a bulk modulus of 67.7 GPa, a shear modulus of 49.0 GPa and a density of 5.27 g/cm³. Its acoustic impedance is 26.5 MRayl.", "The three waves' speeds in km/s are 4.68, 3.39 and 3.39 along a. Over all directions they range from 2.61 to 5.30.", "Debye temperature: 351 K, from a mean speed of 3.35 km/s, which is over the single crystal's directions and weights the slowest waves most.", "Cahill's model gives 0.71 W/(m K) at 300 K for the conductivity that its lattice would have as a glass, which is roughly the least that it could have.", "Slack's formula gives 35 W/(m K) at 300 K, for 2 atoms in the primitive cell and a Grüneisen parameter of 1.32, which is only guessed from Poisson's ratio, 0.21. No scattering of phonons was calculated."]}, "run_times": {"this_calculation": ["The learned potential PET-OMat, finite-difference Hessian to precondition DFT's relaxation, 2 runs (2 atoms): 11 to 13 s each on 4 vCPUs (Intel Xeon).", "VASP, revTPSS relaxation in a fixed cell for the elastic constants, 2 runs (2 atoms, 20×20×20 k-mesh, 2 steps): 4.1 to 4.5 min each on 16 vCPUs (Intel Xeon).", "Together these used 2.3 vCPU-hours."]}}